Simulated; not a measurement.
{"formula": "Bi2Cu5B4O14", "space_group": "P-1", "property": "infrared spectrum", "method": {"name": "r²SCAN, from the harmonic vibrations at Γ and the Born charges, with those charges from Berry phases, and with the electronic permittivity in HSE06", "program": "dft", "known_error": "In our tests of r²SCAN on 200 measured infrared and Raman lines of 41 crystals, half of the frequencies were within 1.6% and nine in ten within 7%, soft ones worst, but no intensity was compared with a measurement; none of those tests was on a magnet."}, "notes": ["In our tests HSE06's electronic permittivity was 5% below the measured one in MnO, and 7 to 25% below PBEsol+U's in four oxides.", "By symmetry, the optical modes are 33Ag, seen in Raman spectra alone; and 39Au, seen in infrared spectra alone.", "Only a few kinds of bond are examined in naming a mode's motion, so it may also stretch others.", "The magnetic order has less symmetry than the atoms, and the modes are averaged over its domains, so any splitting that it causes is left out.", "The lines are at their harmonic, transverse frequencies. Stability away from Γ wasn't calculated. Intensities are areas, averaged over directions and for a mole of the formula as it's written. A relative one has the largest as 100, and is null where symmetry forbids the line. Only the main shares of the kinetic energy are given.", "The values leave out spin–orbit coupling.", "The remaining notes are on the crystal's structure and ground state.", "r²SCAN binds monovalent Cu in oxides too weakly against divalent Cu and the metal, by about 0.1 eV for each Cu atom in our test against measurement. So it makes Cu₂O unstable against CuO and Cu, though the real one is stable.", "r²SCAN can choose the wrong magnetic order, or give one to a crystal that really has none."], "caution": "The crystal's structure or ground state is in some doubt; see the notes after the results.", "structure": {"cell": {"a": 3.525, "b": 9.123, "c": 10.129, "alpha": 68.03, "beta": 81.93, "gamma": 83.18}, "sites": [["Bi", "2i", 0.0104, 0.3551, 0.3275], ["Cu", "1a", 0, 0, 0], ["Cu", "1e", 0.5, 0.5, 0], ["Cu", "1f", 0.5, 0, 0.5], ["Cu", "2i", 0.4494, 0.8216, 0.8475], ["B", "2i", 0.0124, 0.8663, 0.3087], ["B", "2i", 0.3672, 0.7053, 0.1683], ["O", "2i", 0.0663, 0.1273, 0.5585], ["O", "2i", 0.1023, 0.0116, 0.8086], ["O", "2i", 0.1454, 0.3431, 0.118], ["O", "2i", 0.215, 0.7298, 0.294], ["O", "2i", 0.3874, 0.8276, 0.0399], ["O", "2i", 0.4426, 0.8031, 0.6648], ["O", "2i", 0.4905, 0.5534, 0.178]], "relaxed_in": "r²SCAN", "starting_structure": "a calculated one from the Open Quantum Materials Database"}, "values": {"infrared_active_lines": 39, "strongest_line_cm-1": 1210, "its_intensity_km_per_mol": 5785, "total_intensity_km_per_mol": 20611, "highest_polar_longitudinal_frequency_cm-1": 1421, "lines": [{"frequency_cm-1": 49, "symmetry": "Au", "relative_intensity": 0, "raman_active": false, "kinetic_energy": "Cu 56%, O 28%"}, {"frequency_cm-1": 50, "symmetry": "Ag", "relative_intensity": null, "raman_active": true, "kinetic_energy": "Bi 80%"}, {"frequency_cm-1": 79, "symmetry": "Ag", "relative_intensity": null, "raman_active": true, "kinetic_energy": "Bi 55%, O 24%, Cu 17%"}, {"frequency_cm-1": 84, "symmetry": "Au", "relative_intensity": 3, "raman_active": false, "kinetic_energy": "Cu 48%, Bi 30%, O 20%"}, {"frequency_cm-1": 96, "symmetry": "Ag", "relative_intensity": null, "raman_active": true, "kinetic_energy": "Bi 71%, Cu 17%"}, {"frequency_cm-1": 101, "symmetry": "Ag", "relative_intensity": null, "raman_active": true, "kinetic_energy": "Bi 48%, O 42%"}, {"frequency_cm-1": 102, "symmetry": "Au", "relative_intensity": 1, "raman_active": false, "kinetic_energy": "Cu 70%, Bi 16%"}, {"frequency_cm-1": 103, "symmetry": "Au", "relative_intensity": 3, "raman_active": false, "kinetic_energy": "Cu 53%, Bi 29%, O 15%"}, {"frequency_cm-1": 115, "symmetry": "Ag", "relative_intensity": null, "raman_active": true, "kinetic_energy": "Cu 40%, O 37%"}, {"frequency_cm-1": 118, "symmetry": "Au", "relative_intensity": 0, "raman_active": false, "kinetic_energy": "Cu 50%, O 39%"}, {"frequency_cm-1": 129, "symmetry": "Au", "relative_intensity": 0, "raman_active": false, "kinetic_energy": "Cu 41%, Bi 38%, O 17%"}, {"frequency_cm-1": 130, "symmetry": "Ag", "relative_intensity": null, "raman_active": true, "kinetic_energy": "O 74%, Cu 16%"}, {"frequency_cm-1": 134, "symmetry": "Au", "relative_intensity": 0, "raman_active": false, "kinetic_energy": "Cu 50%, O 37%"}, {"frequency_cm-1": 149, "symmetry": "Ag", "relative_intensity": null, "raman_active": true, "kinetic_energy": "O 55%, Cu 37%"}, {"frequency_cm-1": 168, "symmetry": "Au", "relative_intensity": 0, "raman_active": false, "kinetic_energy": "O 49%, Cu 48%"}, {"frequency_cm-1": 172, "symmetry": "Au", "relative_intensity": 0, "raman_active": false, "kinetic_energy": "O 58%, Cu 32%"}, {"frequency_cm-1": 176, "symmetry": "Ag", "relative_intensity": null, "raman_active": true, "kinetic_energy": "O 74%", "motion": "turns B₂O₅ groups"}, {"frequency_cm-1": 182, "symmetry": "Au", "relative_intensity": 0, "raman_active": false, "kinetic_energy": "Cu 65%, O 32%"}, {"frequency_cm-1": 188, "symmetry": "Au", "relative_intensity": 2, "raman_active": false, "kinetic_energy": "O 58%, Cu 37%"}, {"frequency_cm-1": 193, "symmetry": "Au", "relative_intensity": 1, "raman_active": false, "kinetic_energy": "Cu 51%, O 44%"}, {"frequency_cm-1": 195, "symmetry": "Ag", "relative_intensity": null, "raman_active": true, "kinetic_energy": "O 83%"}, {"frequency_cm-1": 204, "symmetry": "Au", "relative_intensity": 4, "raman_active": false, "kinetic_energy": "O 55%, Cu 43%"}, {"frequency_cm-1": 219, "symmetry": "Ag", "relative_intensity": null, "raman_active": true, "kinetic_energy": "O 93%", "motion": "bends B₂O₅ groups"}, {"frequency_cm-1": 223, "symmetry": "Ag", "relative_intensity": null, "raman_active": true, "kinetic_energy": "O 41%, Cu 39%"}, {"frequency_cm-1": 233, "symmetry": "Au", "relative_intensity": 1, "raman_active": false, "kinetic_energy": "Cu 72%, O 18%"}, {"frequency_cm-1": 253, "symmetry": "Au", "relative_intensity": 0, "raman_active": false, "kinetic_energy": "Cu 71%, O 19%"}, {"frequency_cm-1": 260, "symmetry": "Ag", "relative_intensity": null, "raman_active": true, "kinetic_energy": "O 66%, Cu 17%"}, {"frequency_cm-1": 265, "symmetry": "Au", "relative_intensity": 4, "raman_active": false, "kinetic_energy": "O 64%, Cu 32%"}, {"frequency_cm-1": 277, "symmetry": "Au", "relative_intensity": 0, "raman_active": false, "kinetic_energy": "Cu 69%, O 23%"}, {"frequency_cm-1": 316, "symmetry": "Ag", "relative_intensity": null, "raman_active": true, "kinetic_energy": "O 86%", "motion": "turns B₂O₅ groups"}, {"frequency_cm-1": 324, "symmetry": "Au", "relative_intensity": 2, "raman_active": false, "kinetic_energy": "O 61%, Cu 31%"}, {"frequency_cm-1": 338, "symmetry": "Ag", "relative_intensity": null, "raman_active": true, "kinetic_energy": "O 61%, Cu 27%", "motion": "shifts B₂O₅ groups"}, {"frequency_cm-1": 339, "symmetry": "Au", "relative_intensity": 5, "raman_active": false, "kinetic_energy": "O 50%, Cu 37%", "motion": "stretches Cu–O"}, {"frequency_cm-1": 382, "symmetry": "Ag", "relative_intensity": null, "raman_active": true, "kinetic_energy": "O 93%"}, {"frequency_cm-1": 395, "symmetry": "Ag", "relative_intensity": null, "raman_active": true, "kinetic_energy": "O 94%"}, {"frequency_cm-1": 400, "symmetry": "Au", "relative_intensity": 17, "raman_active": false, "kinetic_energy": "O 85%"}, {"frequency_cm-1": 408, "symmetry": "Au", "relative_intensity": 11, "raman_active": false, "kinetic_energy": "O 74%, Cu 21%", "motion": "stretches Cu–O"}, {"frequency_cm-1": 422, "symmetry": "Ag", "relative_intensity": null, "raman_active": true, "kinetic_energy": "O 94%"}, {"frequency_cm-1": 430, "symmetry": "Au", "relative_intensity": 6, "raman_active": false, "kinetic_energy": "O 66%, Cu 25%"}, {"frequency_cm-1": 452, "symmetry": "Ag", "relative_intensity": null, "raman_active": true, "kinetic_energy": "O 94%", "motion": "stretches Cu–O"}, {"frequency_cm-1": 452, "symmetry": "Au", "relative_intensity": 1, "raman_active": false, "kinetic_energy": "O 85%"}, {"frequency_cm-1": 462, "symmetry": "Au", "relative_intensity": 2, "raman_active": false, "kinetic_energy": "O 84%", "motion": "stretches Cu–O"}, {"frequency_cm-1": 467, "symmetry": "Au", "relative_intensity": 17, "raman_active": false, "kinetic_energy": "O 82%, Cu 18%", "motion": "stretches Cu–O"}, {"frequency_cm-1": 474, "symmetry": "Ag", "relative_intensity": null, "raman_active": true, "kinetic_energy": "O 92%", "motion": "stretches Cu–O"}, {"frequency_cm-1": 516, "symmetry": "Ag", "relative_intensity": null, "raman_active": true, "kinetic_energy": "O 89%"}, {"frequency_cm-1": 532, "symmetry": "Ag", "relative_intensity": null, "raman_active": true, "kinetic_energy": "O 90%", "motion": "stretches Cu–O"}, {"frequency_cm-1": 533, "symmetry": "Au", "relative_intensity": 8, "raman_active": false, "kinetic_energy": "O 84%", "motion": "stretches Cu–O"}, {"frequency_cm-1": 550, "symmetry": "Au", "relative_intensity": 7, "raman_active": false, "kinetic_energy": "O 85%", "motion": "stretches Cu–O"}, {"frequency_cm-1": 551, "symmetry": "Ag", "relative_intensity": null, "raman_active": true, "kinetic_energy": "O 86%", "motion": "bends B₂O₅ groups"}, {"frequency_cm-1": 573, "symmetry": "Au", "relative_intensity": 0, "raman_active": false, "kinetic_energy": "O 89%", "motion": "stretches Cu–O"}, {"frequency_cm-1": 578, "symmetry": "Ag", "relative_intensity": null, "raman_active": true, "kinetic_energy": "O 89%", "motion": "stretches Cu–O"}, {"frequency_cm-1": 589, "symmetry": "Au", "relative_intensity": 0, "raman_active": false, "kinetic_energy": "O 81%", "motion": "bends B₂O₅ groups"}, {"frequency_cm-1": 656, "symmetry": "Ag", "relative_intensity": null, "raman_active": true, "kinetic_energy": "O 86%", "motion": "bends B₂O₅ groups"}, {"frequency_cm-1": 659, "symmetry": "Ag", "relative_intensity": null, "raman_active": true, "kinetic_energy": "B 77%, O 23%", "motion": "bends B₂O₅ groups"}, {"frequency_cm-1": 659, "symmetry": "Au", "relative_intensity": 3, "raman_active": false, "kinetic_energy": "B 78%, O 22%", "motion": "bends B₂O₅ groups"}, {"frequency_cm-1": 679, "symmetry": "Au", "relative_intensity": 6, "raman_active": false, "kinetic_energy": "B 65%, O 35%", "motion": "bends B₂O₅ groups"}, {"frequency_cm-1": 680, "symmetry": "Ag", "relative_intensity": null, "raman_active": true, "kinetic_energy": "B 75%, O 25%", "motion": "bends B₂O₅ groups"}, {"frequency_cm-1": 693, "symmetry": "Au", "relative_intensity": 5, "raman_active": false, "kinetic_energy": "O 74%, B 21%", "motion": "bends B₂O₅ groups"}, {"frequency_cm-1": 708, "symmetry": "Ag", "relative_intensity": null, "raman_active": true, "kinetic_energy": "O 87%", "motion": "bends B₂O₅ groups"}, {"frequency_cm-1": 709, "symmetry": "Au", "relative_intensity": 2, "raman_active": false, "kinetic_energy": "O 86%", "motion": "bends B₂O₅ groups"}, {"frequency_cm-1": 855, "symmetry": "Au", "relative_intensity": 0, "raman_active": false, "kinetic_energy": "O 86%", "motion": "stretches B–O symmetrically"}, {"frequency_cm-1": 865, "symmetry": "Ag", "relative_intensity": null, "raman_active": true, "kinetic_energy": "O 86%", "motion": "stretches B–O symmetrically"}, {"frequency_cm-1": 1001, "symmetry": "Ag", "relative_intensity": null, "raman_active": true, "kinetic_energy": "O 96%", "motion": "stretches B–O"}, {"frequency_cm-1": 1016, "symmetry": "Au", "relative_intensity": 4, "raman_active": false, "kinetic_energy": "O 96%", "motion": "stretches B–O"}, {"frequency_cm-1": 1205, "symmetry": "Ag", "relative_intensity": null, "raman_active": true, "kinetic_energy": "B 60%, O 40%", "motion": "stretches B–O antisymmetrically"}, {"frequency_cm-1": 1210, "symmetry": "Au", "relative_intensity": 100, "raman_active": false, "kinetic_energy": "B 60%, O 40%", "motion": "stretches B–O"}, {"frequency_cm-1": 1287, "symmetry": "Ag", "relative_intensity": null, "raman_active": true, "kinetic_energy": "B 74%, O 26%", "motion": "stretches B–O"}, {"frequency_cm-1": 1296, "symmetry": "Au", "relative_intensity": 34, "raman_active": false, "kinetic_energy": "B 75%, O 25%", "motion": "stretches B–O"}, {"frequency_cm-1": 1312, "symmetry": "Au", "relative_intensity": 77, "raman_active": false, "kinetic_energy": "B 73%, O 27%", "motion": "stretches B–O"}, {"frequency_cm-1": 1333, "symmetry": "Ag", "relative_intensity": null, "raman_active": true, "kinetic_energy": "B 73%, O 27%", "motion": "stretches B–O"}, {"frequency_cm-1": 1344, "symmetry": "Au", "relative_intensity": 23, "raman_active": false, "kinetic_energy": "B 73%, O 27%", "motion": "stretches B–O antisymmetrically"}, {"frequency_cm-1": 1400, "symmetry": "Ag", "relative_intensity": null, "raman_active": true, "kinetic_energy": "B 72%, O 28%", "motion": "stretches B–O antisymmetrically"}]}, "ground_state": {"method": "r²SCAN", "program": "dft", "energy_above_hull_meV_per_atom": 28, "magnetic_order": "ferrimagnetic"}, "notes_on_the_results": {"notes": ["The Born charges, as means over directions and each element's atoms, are 3.85 for Bi, 1.78 for Cu, 2.44 for B and −1.88 for O. A line's dipole needn't follow from the mean Born charges, since their principal values run from 2.34 to 4.75 for Bi, from 1.12 to 2.66 for Cu, from 0.60 to 3.97 for B and from −3.68 to −0.68 for O.", "The remaining notes are on the crystal's structure and ground state.", "The crystal's relaxation began in space group P1 with 25 atoms in the primitive cell, and ended within 0.03 Å of the higher symmetry of space group P-1.", "Without a U, the gap in r²SCAN of a compound with moments on an open d shell can be several times too narrow."]}, "run_times": {"this_property": ["r²SCAN finite-difference Γ-point phonons with their ground state (25 atoms, 60 k-points, spin-polarised): 48 min on 16 vCPUs (Intel Xeon).", "r²SCAN single point with Berry-phase polarisation, 151 runs (25 atoms, 96 k-points, spin-polarised): 22 to 89 s each on 16 vCPUs, summing to 2.0 h.", "HSE06 single point (25 atoms, 16 k-points, spin-polarised): 1.8 min on 16 vCPUs (Intel Xeon).", "HSE06 DFPT permittivity and Born charges with their ground state (25 atoms, 16 k-points, further k-points of its own for the field's response, spin-polarised): 8.3 min on 32 vCPUs (Intel Xeon).", "Together these used 50 vCPU-hours."]}}